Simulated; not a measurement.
{"formula": "HfC", "space_group": "Fm-3m", "property": "optical response and colour of a metal", "method": {"name": "r²SCAN", "program": "dft", "known_error": "In our tests on 21 metals, its reflectance near 633 nm missed the measured one by 4 percentage points in the median, but by 19 to 28 in copper, TiN and AuAl₂, and in an earlier test by 38 in VN."}, "notes": ["The spectrum is that of independent particles, without local fields or spin–orbit coupling. The free electrons' damping isn't calculated, but taken as 0.1 eV. The transitions between bands are smeared by 0.1 eV, and their lifetimes, which would smooth peaks and dips, are left out.", "A reflectance is a flat surface's at normal incidence, and the colour is that of its mirror reflection in daylight. They and ε are means over polarisations. The film is free-standing and has that mean ε, and the sunlight is AM1.5G. The sphere is far smaller than the wavelength, and a value for a range is a mean over photon energy.", "The lowest plasmon is taken as the first energy at which ε₁ rises through zero with an ε₂ under 2, or under 5 if that zero is sharp. The strongest peak of energy loss can lie far higher. Over 8 eV ε₁ often grazes zero, so the plasmon can be many eV wide, and another zero could have counted. Its energy hasn't been tested against measurement."], "structure": {"cell": {"a": 4.641}, "sites": [["Hf", "4a", 0, 0, 0], ["C", "4b", 0.5, 0.5, 0.5]], "relaxed_in": "r²SCAN", "starting_structure": "a calculated one from the Materials Project"}, "values": {"unscreened_plasma_energy_of_free_electrons_eV": 3.68, "lowest_plasmon_eV": 16.4, "interband_onset_eV": null, "reflectance_percent": {"450 nm": 39, "550 nm": 42, "633 nm": 45, "650 nm": 46}, "permittivity_at_633_nm": {"ε1": 3.1, "ε2": 15}, "interband_ε2": {"0.5 eV": 24, "0.75 eV": 30, "1 eV": 25, "1.25 eV": 20, "1.5 eV": 17, "2 eV": 14, "3 eV": 9.9, "5 eV": 8.3}, "colour_CIELAB": {"L*": 71, "a*": 1, "b*": 4, "C*": 4}, "sunlight_absorbed_by_an_opaque_piece_percent": 52, "daylight_through_a_10_nm_film_percent": 33, "absorption_of_a_small_sphere_in_water_um2_per_um3": {"400 to 700 nm": 17, "700 to 1350 nm": 6.9}, "mean_interband_ε2_from_800_to_2500_nm": 24}, "ground_state": {"method": "r²SCAN", "program": "dft", "energy_above_hull_meV_per_atom": 0, "magnetic_order": "none"}, "notes_on_the_results": {"notes": ["The mean ε₁ first rises through zero at 0.73 eV, but with an ε₂ of 33 that is too damped to count as a plasmon. The lowest zero that is sharp, or has little loss, is the plasmon at 16.40 eV.", "Up to 8 eV, the mean ε₂ of the transitions between bands has a local peak of 30 at 0.8 eV. It is already over 1 at 0.3 eV, the lowest energy that is looked at, so no onset is given. A clear window, in which it stays under 1 just above the plasmon, is looked for only where the plasmon lies under 5 eV.", "The absorption of a small sphere of it in water has no strong, clear peak between 0.5 and 5 eV, but rises to 37 μm² per μm³ by 5 eV. The sphere's plasmon needs ε₁ near −3.5 and a small ε₂."]}, "run_times": {"this_property": ["r²SCAN single point with independent-particle optics (2 atoms, 13×13×13 k-mesh, 14 empty bands): 10 s on 4 vCPUs (AMD EPYC)."]}}